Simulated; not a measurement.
{"formula": "MnSb2F12", "space_group": "P-1", "property": "refractive index and optical absorption", "method": {"name": "r²SCAN+U+rVV10 by independent particles, moved to HSE06's gap, without excitons, local fields, phonons or spin–orbit coupling", "program": "dft", "known_error": "We have no test on magnets, and in our tests on 54 other crystals with direct gaps over 1.2 eV, it missed the refractive index measured below the gap by 3% on average."}, "notes": ["In a magnet one shift for all transitions is crude, and those within an ion's own shell, which colour many such crystals, are missing. Local fields would lower the index and the absorption most for light polarised perpendicular to its layers. In our tests on four layered semiconductors, that index less the one within the layers was 0.2 to 0.6 too high, so a large birefringence may be half the real one, and a small one many times too small or of the wrong sign. If p, d or f levels of Sb form a band edge, spin–orbit coupling mixes them, which can brighten a weak or forbidden transition, though not one that parity forbids, and can shrink the spread between polarisations.", "The onsets share the error of HSE06's gap. We have no test on such salts of divalent manganese, and in our tests on ten ionic halides without moments, to which it gave 4 to 6 eV, HSE06 was 1.1 to 2.6 eV narrower than the measured band gap.", "The remaining notes are on the crystal's structure and ground state.", "In our tests on five chlorides and bromides, the gap in r²SCAN with a U was up to 1.5 eV too narrow. We have tested no fluoride, whose gap may be several eV too narrow.", "r²SCAN+U+rVV10 can choose the wrong magnetic order, or give one to a crystal that really has none."], "values": {"refractive_index_at_long_wavelengths": 1.49, "electronic_permittivity": 2.23, "refractive_index_at_589_nm": 1.5, "birefringence_at_long_wavelengths": 0.006, "birefringence_at_589_nm": 0.007, "abbe_number": 62, "onset_of_direct_absorption_at_1_per_μm_eV": 5.22, "onset_above_band_gap_eV": 0.58, "onset_of_direct_absorption_at_10_per_μm_eV": 5.76, "direct_absorption_at_589_nm_per_μm": 0, "efficiency_of_an_ideal_solar_cell_0.5_μm_thick_by_direct_absorption_percent": 0.0}, "structure": {"cell": {"a": 4.988, "b": 5.497, "c": 8.547, "alpha": 74.42, "beta": 89.86, "gamma": 63.13}, "sites": [["Mn", "1a", 0, 0, 0], ["Sb", "2i", 0.2569, 0.5153, 0.7292], ["F", "2i", 0.0337, 0.2583, 0.4536], ["F", "2i", -0.0037, 0.7292, 0.8657], ["F", "2i", 0.0652, 0.2728, 0.7939], ["F", "2i", 0.4473, 0.7431, 0.7125], ["F", "2i", 0.4737, 0.7334, 0.0646], ["F", "2i", 0.4651, 0.7369, 0.3706]], "relaxed_in": "r²SCAN+U+rVV10 (U = 1.7 eV on Mn)", "starting_structure": "a measured one from the Crystallography Open Database"}, "ground_state": {"method": "r²SCAN+U+rVV10", "program": "dft", "energy_above_hull_meV_per_atom": 0, "magnetic_order": "antiferromagnetic"}, "notes_on_the_results": {"notes": ["Every transition is moved up by 1.14 eV, which makes the least direct gap 4.64 eV, as in HSE06. That is also its band gap.", "The transition across r²SCAN+U+rVV10's least direct gap is forbidden or nearly so: its Kane energy 2|p|²/m is under 0.01 eV. The first transition at that point whose mean Kane energy is 1 eV or more lies 2.24 eV higher.", "Direct absorption that is under 1 per μm, but can still matter in a thick piece, begins at the least direct gap of 4.64 eV.", "Some polarisation reaches 1 per μm at 5.12 eV, and at 5.29 eV all of them do, a spread of 0.17 eV.", "Up to 12 eV, the mean ε₂, smoothed, has peaks of 0.69 at 5.9 eV, 1.0 at 8.3 eV and 2.9 at 11.6 eV.", "The remaining notes are on the crystal's structure and ground state.", "Its volume ends 7% smaller than in the measured structure from which it began. The calculation leaves out thermal and zero-point expansion."]}, "run_times": {"this_property": ["HSE06 single point with band energies (30 atoms, 18 k-points, bands at 4 k-points, spin-polarised): 7.6 min on 16 vCPUs (Intel Xeon).", "r²SCAN+U+rVV10 single point with independent-particle optics, 2 runs (30 atoms, 120 k-points, spin-polarised): 66 s (1 k-point for the optics, 57 empty bands) and 40 min (97 empty bands) on 16 vCPUs (AMD EPYC).", "Together these used 13 vCPU-hours."]}}